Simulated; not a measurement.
{"series": "Added H atoms in amorphous Ga–Zn oxide (Ga:Zn = 1:5)", "what_changes": "the site", "about": "These values are gathered from the members' own records, and the series may have further members that aren't given here. A pair of members is compared in the methods that have both. The methods disagree on it if two put it in opposite orders, each by more than any stated margin, and it's otherwise too close to tell if one is within that margin. Signs are counted likewise. A percentage is null where the mean size is within the margin. Agreement between methods doesn't show that they're right.", "quantities": [{"quantity": "the level (+1/−1) from the conduction edge, in eV"}, {"quantity": "the level (+1/−1) from the conduction edge once each charge has made the most downhill of its lowest few hops, if any, in eV"}, {"quantity": "the formation energy at charge +1, in eV"}, {"quantity": "the formation energy at charge −1, in eV"}, {"quantity": "the level (+1/−1) from the conduction edge with H⁻ alone at −1, in eV"}, {"quantity": "the formation energy at charge −1 with H⁻ alone, in eV"}, {"quantity": "the energy at charge −1 of the hydroxyl beside trapped electrons, over H⁻'s, in eV", "methods_and_checks": ["Plane-wave PAW DFT, in periodic amorphous cells of about 72 metal atoms that a learned potential quenched and r²SCAN relaxed. r²SCAN found the structures, and the hybrids are single points there. DD-PBE0 has 1/ε∞ of exact exchange, and HISS is a double range-separated hybrid. \"HSE06, relaxed\" is no single point, but has each structure converged again in HSE06. At each charge DFT relaxed starting structures about the site, and for a full shell that stayed there a learned potential proposed more. The lowest form at the site was taken, which needn't be the lowest in the cell. Where hops were searched, it then settled, step by step, into any lower minimum that it reaches with its electrons kept, either over less than 0.2 eV or, if that minimum is no hop away, by a way no higher than its lowest hop. Values are for the settled form unless they say otherwise. H was searched throughout one sphere, of radius 3.5 Å about an O, so its forms lie at different places. At +1 it's a hydroxyl. At −1 it was searched as H⁻ on metal, and separately as a hydroxyl beside two electrons that metals trap within 4.2 Å of the H, and a level takes the lower of those in each method unless it says otherwise. That second search mostly began by drawing two metals together as the O between them made way. It had no learned potential, hops or settling, so how fast its form arises is unknown, and charge 0 wasn't started from it. A formation energy has the Fermi level at the conduction edge, counts O from ½O₂ and H from ½H₂ at rest, and has Kumagai and Oba's correction for a charge's images. A level (q/q′) is the Fermi level at which those charges tie. Levels are counted from the same method's conduction edge in the perfect cell, with its atoms at rest, so a negative one is in the gap and a positive one in the band. A site that has no such form, as one that traps nothing, has no value. From each method's conduction edge, 29 levels lay on average 0.57 eV higher in r²SCAN than in the RPA with G₀W₀'s edge, and 0.40 higher in HSE06 (19 and 14% of G₀W₀'s gap). DD-PBE0's and HISS's differed from the RPA's by 2 and 5% of it (root mean squares), though their gaps are 17% wider. In a larger sample r²SCAN's offset from the RPA was about 60% greater in Ga₂O₃ than in In-rich films, and HSE06's 35% (from seven and eight levels), so both probably understate a fall in levels with Ga. Shallow forms may ionise in a larger cell, and are commonest in films with little Ga. We found no measured thermodynamic level or formation energy of this defect in an amorphous film, so those and their trends with composition are unchecked. r²SCAN and HSE06 make H a shallow donor in crystalline ZnO, In₂O₃ and β-Ga₂O₃, as H or muonium is observed to be, while DD-PBE0 and HISS put its (+1/−1) level 0.3 eV under β-Ga₂O₃'s conduction edge. In dense amorphous InGaZnO₄ each method makes the lowest H⁺ stabler than the lowest H⁻ up to the conduction edge, in all eight cells, and in HSE06 no neutral atom was stable at any of 58 sites, as measured carriers and muons imply. A hydroxyl beside two trapped electrons, which was searched after that check, is stabler than the cell's lowest H⁺ at the edge in one of them in DD-PBE0 and HISS, and in none in r²SCAN or HSE06. With no bar set, H⁻'s filled level there (at the 50 or so sites where it stood out from the valence band) was on average 27% shallower in HSE06 than a measured state that grows with H but may be OH's, and 3 to 6% deeper in HISS and DD-PBE0. Five of hydrogen's harmonic wavenumbers in crystalline ZnO and In₂O₃ were 5.3% from measured ones in r²SCAN (root mean square, with the stretches' anharmonicity taken out), which just misses our bar of 5%. HSE06's gap of amorphous InGaZnO₄ is 21% under measured ones, and DD-PBE0's and HISS's are 8 to 9% over."], "members": [{"member": "cell 1, site 107", "r²SCAN": 0.03, "HSE06": 0.01, "DD-PBE0": 0.04, "HISS": 0.14, "HSE06, relaxed": 0.0}, {"member": "cell 1, site 130", "note": "Its trapped form is shallow in r²SCAN.", "r²SCAN": -0.11, "HSE06": -0.06, "DD-PBE0": -0.02, "HISS": 0.08, "HSE06, relaxed": -0.07}, {"member": "cell 1, site 76", "r²SCAN": 0.1, "HSE06": 0.06, "DD-PBE0": 0.1, "HISS": 0.22, "HSE06, relaxed": 0.06}, {"member": "cell 1, site 86", "r²SCAN": -0.54, "HSE06": -0.61, "DD-PBE0": -0.61, "HISS": -0.6, "HSE06, relaxed": -0.61}, {"member": "cell 2, site 108", "r²SCAN": 0.27, "HSE06": 0.3, "DD-PBE0": 0.36, "HISS": 0.54, "HSE06, relaxed": 0.3}, {"member": "cell 2, site 142", "note": "Its trapped form is shallow in r²SCAN.", "r²SCAN": 0.09, "HSE06": 0.03, "DD-PBE0": 0.06, "HISS": 0.25, "HSE06, relaxed": 0.03}, {"member": "cell 2, site 72", "HSE06": -0.52, "HISS": -0.34, "HSE06, relaxed": -0.52}, {"member": "cell 2, site 83", "r²SCAN": -0.92, "HSE06": -0.98, "DD-PBE0": -0.96, "HISS": -0.92, "HSE06, relaxed": -0.98}, {"member": "cell 3, site 119", "note": "Its trapped form is shallow in r²SCAN.", "r²SCAN": 0.23, "HSE06": 0.23, "DD-PBE0": 0.28, "HISS": 0.41, "HSE06, relaxed": 0.22}, {"member": "cell 3, site 146", "note": "Its trapped form is shallow in r²SCAN.", "HSE06": 0.44, "DD-PBE0": 0.45, "HISS": 0.43, "HSE06, relaxed": 0.44}, {"member": "cell 3, site 84", "r²SCAN": 0.11, "HSE06": 0.09, "DD-PBE0": 0.14, "HISS": 0.22, "HSE06, relaxed": 0.09}, {"member": "cell 3, site 90", "note": "Its trapped form is shallow in r²SCAN.", "r²SCAN": -0.03, "HSE06": -0.05, "DD-PBE0": -0.01, "HISS": 0.1, "HSE06, relaxed": -0.05}, {"member": "cell 4, site 130", "r²SCAN": 0.06, "HSE06": 0.06, "HISS": 0.37, "HSE06, relaxed": 0.04}, {"member": "cell 4, site 141", "r²SCAN": -0.14, "HSE06": -0.23, "DD-PBE0": -0.16, "HISS": 0.03, "HSE06, relaxed": -0.24}, {"member": "cell 4, site 143", "note": "Its trapped form is shallow in r²SCAN.", "r²SCAN": -0.17, "HSE06": -0.18, "DD-PBE0": -0.11, "HISS": 0.06, "HSE06, relaxed": -0.2}, {"member": "cell 4, site 96", "r²SCAN": -0.08, "HSE06": -0.1, "DD-PBE0": -0.02, "HISS": 0.11, "HSE06, relaxed": -0.09}, {"member": "cell 5, site 116", "note": "Its trapped form is shallow in r²SCAN.", "r²SCAN": -0.57, "DD-PBE0": -0.42, "HISS": -0.21, "HSE06, relaxed": -0.52}, {"member": "cell 5, site 117", "r²SCAN": -0.1, "DD-PBE0": -0.08, "HISS": 0.03}, {"member": "cell 5, site 128", "r²SCAN": -0.27, "DD-PBE0": -0.27, "HISS": -0.11, "HSE06, relaxed": -0.31}, {"member": "cell 5, site 81", "note": "Its trapped form is shallow in r²SCAN.", "r²SCAN": 0.02, "HSE06": 0.05, "DD-PBE0": 0.06, "HISS": 0.07, "HSE06, relaxed": 0.05}, {"member": "cell 6, site 100", "note": "Its defect led to a lower form of the cell.", "r²SCAN": 0.05, "HSE06": 0.02, "DD-PBE0": 0.09, "HISS": 0.34, "HSE06, relaxed": 0.03}, {"member": "cell 6, site 113", "note": "Its trapped form is shallow in r²SCAN.", "r²SCAN": 0.06, "HSE06": 0.05, "DD-PBE0": 0.1, "HISS": 0.21, "HSE06, relaxed": 0.05}, {"member": "cell 6, site 72", "r²SCAN": -0.05, "HSE06": -0.01, "DD-PBE0": 0.08, "HISS": 0.46, "HSE06, relaxed": -0.02}, {"member": "cell 6, site 91", "r²SCAN": -0.36, "DD-PBE0": -0.26, "HISS": -0.03, "HSE06, relaxed": -0.33}, {"member": "cell 7, site 113", "note": "Its defect led to a lower form of the cell.", "r²SCAN": -0.11, "HSE06": -0.05, "DD-PBE0": 0.02, "HISS": 0.22, "HSE06, relaxed": -0.05}, {"member": "cell 7, site 124", "note": "Its trapped form is shallow in r²SCAN.", "r²SCAN": 0.23, "HSE06": 0.27, "DD-PBE0": 0.34, "HISS": 0.49, "HSE06, relaxed": 0.24}, {"member": "cell 7, site 131", "r²SCAN": -0.08, "HSE06": -0.11, "DD-PBE0": -0.07, "HISS": 0.02, "HSE06, relaxed": -0.11}, {"member": "cell 7, site 147", "note": "Its trapped form is shallow in r²SCAN.", "r²SCAN": 0.01, "HSE06": -0.02, "DD-PBE0": 0.01, "HISS": 0.09, "HSE06, relaxed": -0.03}]}, {"quantity": "the barrier of the lowest hop found at charge +1 (the proton moves to another O), in eV"}, {"quantity": "the barrier of the lowest hop found at charge −1 (H moves among the metals), in eV"}, {"quantity": "the barrier of the lowest hop found at charge −1 (from H on metal to a hydroxyl), in eV"}]}